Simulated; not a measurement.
{"formula": "ZnAl2", "space_group": "P-3m1", "property": "orbital make-up of the electronic states", "method": {"name": "r²SCAN, with Löwdin's projections of the states", "program": "our DFT code", "known_error": "In our tests on 61 crystals, our DFT code and VASP agreed within 0.05 eV on a centre and 1 point on a share nine times in ten, but another choice of orbitals often changes a share by 10 to 60% of itself, and typically moves a centre by 0.1 eV, or by 0.3 for an early metal's d and 0.7 for a metal's p."}, "notes": ["Our DFT code projects the states on free atoms' orbitals, made orthogonal by Löwdin's method, and our own script averages over energy, so counts and shares are approximate.", "A shell's centre is the mean energy of the middle 80% of its filled states, over all its element's atoms, and its marks are the means around their 10% and 90% points. Its count includes its share of the bonds, so a formally empty shell has one too.", "In our tests against measurement (in arXiv:1505.05245 and arXiv:2007.11150), r²SCAN put the d states of Zn and Cd 1.6 to 3.2 eV too high.", "Energies are from the Fermi level, and states are counted down to −17 eV. A shell may have gaps between its marks, so its centre is a mean and needn't be a level. Weight in a distant band can pull a mark far out, and the centre too.", "Densities of states are of both spins, and are converged to about 5%, except beside narrow peaks and in dips. Those at the Fermi level are averaged over about 0.1 eV, so beside a steep edge they take in its tail."], "caution": "Some of these results are doubtful; see the notes after them.", "values": {"filled_shells": {"Zn 3d": {"electrons_per_atom": 9.9, "centre_eV": -7.95, "lower_mark_eV": -8.4, "upper_mark_eV": -7.5}, "Al 3p": {"electrons_per_atom": 2.4, "centre_eV": -4.58, "lower_mark_eV": -9.1, "upper_mark_eV": -0.9}}, "states_at_the_fermi_level_per_eV_per_atom": 0.33, "mean_states_per_eV_per_atom_in_ranges_from_the_fermi_level": {"−1.5 to 0 eV": 0.3, "−0.3 to 0 eV": 0.33, "0 to 0.3 eV": 0.36, "0 to 1.5 eV": 0.36}, "shares_at_the_fermi_level_percent": {"Al 3p": 51, "Zn 3d": 1, "the rest": 48}, "states_at_the_fermi_level_per_eV_per_atom_of_its_element": {"Zn 3d": 0.014, "Al 3p": 0.25}}, "structure": {"cell": {"a": 2.815, "c": 6.787}, "sites": [["Zn", "1a", 0, 0, 0], ["Al", "2d", "1/3", "2/3", 0.3304]], "relaxed_in": "r²SCAN", "starting_structure": "a calculated one from the Materials Project"}, "ground_state": {"method": "r²SCAN", "program": "our DFT code", "energy_above_hull_meV_per_atom": 26, "magnetic_order": "none"}, "notes_on_the_results": {"notes": ["Within 1.5 eV of the Fermi level the density of states, per eV and atom and averaged over about 0.1 eV, is highest (0.39) at +1.15 eV. Within 1.5 eV of the Fermi level it is lowest (0.26) at −1.05 eV.", "The rest of the states lies in shells that aren't named, such as most elements' outer s, or in no orbital, as between the atoms. At the Fermi level it is so large that the named shells are a poor description. Most metals' empty p shells aren't projected on, so their neighbours' counts and shares take in part of that weight."]}, "run_times": {"this_property": ["Our DFT code, r²SCAN single point with density of states (3 atoms, 1,176 k-points, 7,290-point k-mesh for the density of states): 8 s on 4 vCPUs (AMD EPYC)."]}}